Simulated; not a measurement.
{"formula": "Pb", "space_group": "Fm-3m", "property": "the elastic constants, and the bulk, shear and Young's moduli", "method": {"name": "small strains, starting from the crystal as relaxed in r²SCAN+D3", "program": "our DFT code", "run_in": "r²SCAN+D3", "as_run": ["Our DFT code strained the relaxed crystal, in r²SCAN+D3."], "in_general": "The cell is strained slightly along each independent direction, its atoms are relaxed, and the elastic constants are read from the stresses, in the ground state's own method and magnetic order. The moduli are Hill's means for a dense polycrystal at 0 K. They say how a perfect crystal gives at first, and nothing of when it yields or breaks. Our DFT code, VASP or ABINIT gives the forces and stresses, and our own scripts fit the constants to them. Outside our DFT code they also relax the atoms, and they correct VASP's stress for its cutoff."}, "notes": ["Our DFT code strained the relaxed crystal, in r²SCAN+D3."], "caution": "Some of these results are doubtful; see the notes after them.", "values": {"bulk_modulus_in_GPa": 47, "shear_modulus_in_GPa": 12, "Young's_modulus_in_GPa": 32}, "structure": {"cell": {"a": 4.959}, "sites": [["Pb", "4a", 0, 0, 0]], "relaxed_in": "r²SCAN+D3", "starting_structure": "a measured one from the Crystallography Open Database"}, "notes_on_the_results": {"notes": ["Elastic constants in GPa (atoms relaxed under strains of about 2%): C₁₁ = 54.7, C₁₂ = 43.5, C₄₄ = 19.0.", "A polycrystal, by Hill's mean: bulk modulus 47.2 GPa, shear modulus 11.7 GPa, Young's modulus 32.4 GPa, Poisson's ratio 0.39. The crystal is so anisotropic that the mean is only a rough guide, since Reuss's and Voigt's bounds put the shear modulus between 9.7 and 13.6 GPa."]}, "run_times": {"this_calculation": ["Our DFT code, r²SCAN+D3 relaxation in a fixed cell for the elastic constants, 2 runs (1 atom, 23×23×23 k-mesh, 1 step): 6 to 10 s each on 16 vCPUs."]}}